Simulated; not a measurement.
{"formula": "Y2RhCu3", "space_group": "Fmmm", "property": "optical response and colour of a metal", "method": {"name": "r²SCAN", "program": "dft", "known_error": "In our tests on 21 metals, its reflectance near 633 nm missed the measured one by 4 percentage points in the median, but by 19 to 28 in copper, TiN and AuAl₂, and in an earlier test by 38 in VN."}, "notes": ["The spectrum is that of independent particles, without local fields or spin–orbit coupling. The free electrons' damping isn't calculated, but taken as 0.1 eV. The transitions between bands are smeared by 0.1 eV, and their lifetimes, which would smooth peaks and dips, are left out.", "A reflectance is a flat surface's at normal incidence, and the colour is that of its mirror reflection in daylight. They and ε are means over polarisations. The film is free-standing and has that mean ε, and the sunlight is AM1.5G. The sphere is far smaller than the wavelength, and a value for a range is a mean over photon energy.", "r²SCAN puts the filled d bands of Cu too high, so any transitions from them begin too low, in a true metal by some tenths of an eV.", "The lowest plasmon is taken as the first energy at which ε₁ rises through zero with an ε₂ under 2, or under 5 if that zero is sharp. The strongest peak of energy loss can lie far higher. Over 8 eV ε₁ often grazes zero, so the plasmon can be many eV wide, and another zero could have counted. Its energy hasn't been tested against measurement."], "values": {"unscreened_plasma_energy_of_free_electrons_eV": 4.07, "least_unscreened_plasma_energy_over_polarisations_eV": 3.54, "polarisation_of_plasmon_and_onset": "along b", "lowest_plasmon_eV": 12.07, "interband_onset_eV": null, "reflectance_percent": {"450 nm": 56, "550 nm": 56, "633 nm": 58, "650 nm": 58}, "permittivity_at_633_nm": {"ε1": -3.7, "ε2": 21}, "interband_ε2": {"0.5 eV": 57, "0.75 eV": 50, "1 eV": 27, "1.25 eV": 21, "1.5 eV": 20, "2 eV": 20, "3 eV": 12, "5 eV": 5.6}, "plasmonic_quality_−ε1/ε2_at_633_nm": 0.18, "colour_CIELAB": {"L*": 80, "a*": 1, "b*": 1, "C*": 1}, "sunlight_absorbed_by_an_opaque_piece_percent": 39, "daylight_through_a_10_nm_film_percent": 24, "width_of_hyperbolic_range_eV": 0.0, "absorption_of_a_small_sphere_in_water_um2_per_um3": {"400 to 700 nm": 16, "700 to 1350 nm": 6.0}, "mean_interband_ε2_from_800_to_2500_nm": 33}, "structure": {"cell": {"a": 7.258, "b": 8.487, "c": 14.377}, "sites": [["Y", "8f", 0.25, 0.25, 0.25], ["Y", "8g", 0.2449, 0, 0], ["Rh", "8i", 0, 0, 0.1621], ["Cu", "8i", 0, 0, 0.335], ["Cu", "16m", 0, 0.2427, 0.4178]], "relaxed_in": "r²SCAN", "starting_structure": "a calculated one from the Alexandria database"}, "ground_state": {"method": "r²SCAN", "program": "dft", "energy_above_hull_meV_per_atom": 68, "magnetic_order": "none"}, "notes_on_the_results": {"notes": ["The free electrons' plasma energy is 4.07 eV (3.5 along a, 4.5 along b and 4.1 along c). The plasmon is given for light polarised along b, where the crystal conducts best. That polarisation's ε₁ first rises through zero at 1.61 eV, but with an ε₂ of 19 that is too damped to count as a plasmon. The lowest zero that is sharp, or has little loss, is the plasmon at 12.07 eV.", "For light polarised along b, the ε₂ of the transitions between bands is already over 1 at 0.3 eV, the lowest energy that is looked at, so no onset is given. A clear window, in which it stays under 1 just above the plasmon, is looked for only where the plasmon lies under 5 eV.", "At 633 nm, depending on the polarisation, it reflects 54% along a, 61% along b and 59% along c, a contrast of 7 points.", "The absorption of a small sphere of it in water has no strong, clear peak between 0.5 and 5 eV, but rises to 91 μm² per μm³ by 5 eV. The sphere's plasmon needs ε₁ near −3.5 and a small ε₂.", "From 1.21 eV to 1.74 eV, ε₁ is negative for one polarisation and positive for another, and that is the widest of several such stretches. But to count as hyperbolic it has to be larger in size than ε₂ in both, and no such range is 0.05 eV wide. Within that stretch it comes nearest at 1.56 eV, where ε is 2.1 + 22i along a, −1.4 + 17i along b and −3.8 + 21i along c."]}, "run_times": {"this_property": ["r²SCAN single point with independent-particle optics (12 atoms, 252 k-points, 193 bands, k·p interpolation between the k-points): 3.4 min on 4 vCPUs (Intel Xeon)."]}}